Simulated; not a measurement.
{"formula": "C13H22O2", "space_group": "Cc", "property": "refractive index and optical absorption", "method": {"name": "r²SCAN+rVV10 by independent particles, moved to HSE06's gap, without excitons, local fields, phonons or spin–orbit coupling", "program": "dft", "known_error": "In our tests on three crystals of molecules or rare-gas atoms the refractive index was 6 to 9% too high, partly because their relaxed cells are denser than the measured ones."}, "notes": ["Local fields, which are strong in a molecule or a molecular ion, would lower the index most along its bonds, and can halve the birefringence, though they hardly changed a carbonate's.", "The onsets rest on HSE06's gap, which is too narrow in such crystals, and leave out excitons, which lower a real edge and so take back much of that error, or reverse it. In our two tests, that gap lay 0.3 and 0.4 eV above the measured edge of absorption.", "Coordinates of k are in the reciprocal axes of the conventional cell.", "The remaining notes are on the crystal's structure and ground state.", "In a crystal of molecules, the gap in r²SCAN+rVV10 was typically 35 to 45% narrower than by G₀W₀ in our tests."], "structure": {"cell": {"a": 13.855, "b": 10.389, "c": 8.937, "beta": 116.56}, "sites": [["C", "4a", 0, 0.0894, 0], ["C", "4a", -0.0014, 0.1469, 0.1486], ["C", "4a", 0.0831, 0.3306, 0.8449], ["C", "4a", 0.2522, 0.3996, 0.6095], ["C", "4a", 0.2613, 0.16, 0.6188], ["C", "4a", 0.265, 0.2805, 0.3755], ["C", "4a", 0.2909, 0.1584, 0.305], ["C", "4a", 0.3019, 0.2805, 0.5654], ["C", "4a", 0.4104, 0.131, 0.361], ["C", "4a", 0.4094, 0.2252, 0.0999], ["C", "4a", 0.4213, 0.2956, 0.6753], ["C", "4a", 0.468, 0.2225, 0.2916], ["C", "4a", 0.4857, 0.3592, 0.3543], ["H", "4a", 0.0245, -0.0117, 0.0172], ["H", "4a", 0.075, 0.1337, 0.2601], ["H", "4a", 0.0969, 0.4437, 0.6786], ["H", "4a", 0.124, 0.3384, 0.9817], ["H", "4a", 0.1287, 0.2631, 0.8064], ["H", "4a", 0.1098, 0.4381, 0.4279], ["H", "4a", 0.1738, 0.1515, 0.5472], ["H", "4a", 0.1773, 0.2931, 0.3152], ["H", "4a", 0.2485, 0.1627, 0.1682], ["H", "4a", 0.2557, 0.0751, 0.3378], ["H", "4a", 0.2807, 0.1653, 0.7515], ["H", "4a", 0.2784, 0.4869, 0.5688], ["H", "4a", 0.2824, 0.4049, 0.7456], ["H", "4a", 0.2984, 0.0727, 0.6004], ["H", "4a", 0.2978, 0.365, 0.3419], ["H", "4a", 0.3317, 0.2743, 0.054], ["H", "4a", 0.3957, 0.1274, 0.0492], ["H", "4a", 0.4179, 0.0345, 0.318], ["H", "4a", 0.4458, 0.264, 0.8034], ["H", "4a", 0.4542, 0.1286, 0.4974], ["H", "4a", 0.4583, 0.2762, 0.051], ["H", "4a", 0.4965, 0.4256, 0.2689], ["O", "4a", 0.0827, 0.4543, 0.7768], ["O", "4a", 0.1375, 0.3949, 0.5376]], "relaxed_in": "r²SCAN+rVV10", "starting_structure": "a measured one from the Crystallography Open Database"}, "values": {"refractive_index_at_long_wavelengths": 1.65, "electronic_permittivity": 2.72, "refractive_index_at_589_nm": 1.67, "refractive_index_at_589_nm_by_polarisation": {"along b": 1.63, "at 46° from a": 1.64, "at 19° from c": 1.74}, "birefringence_at_long_wavelengths": 0.091, "birefringence_at_589_nm": 0.108, "abbe_number": 39, "onset_of_direct_absorption_at_1_per_μm_eV": 5.03, "onset_above_band_gap_eV": 0.07, "onset_of_direct_absorption_at_10_per_μm_eV": 5.07, "direct_absorption_at_589_nm_per_μm": 0, "efficiency_of_an_ideal_solar_cell_0.5_μm_thick_by_direct_absorption_percent": 0.0}, "ground_state": {"method": "r²SCAN+rVV10", "program": "dft", "energy_above_hull_meV_per_atom": 139, "magnetic_order": "none"}, "notes_on_the_results": {"notes": ["Every transition is moved up by 0.93 eV, which makes the least direct gap 4.96 eV, as in HSE06. That is also its band gap.", "The transition across r²SCAN+rVV10's least direct gap, at the zone-boundary point k = (1, 0, 0), is weak: its Kane energy 2|p|²/m is 0.01 eV, as a mean over polarisations. The first transition at that point whose mean Kane energy is 1 eV or more lies 0.10 eV higher.", "Some polarisation reaches 1 per μm at 5.02 eV, and each has done so by 5.30 eV. But they don't all reach it at once until 5.98 eV.", "Up to 12 eV, the mean ε₂, smoothed by 0.1 eV, has peaks of 3.0 at 5.2 eV, 1.4 at 6.2 eV, 0.81 at 7.1 eV and 0.80 at 7.6 eV.", "The remaining notes are on the crystal's structure and ground state.", "Its volume ends 6% smaller than in the measured structure from which it began. The calculation leaves out thermal and zero-point expansion."]}, "run_times": {"this_property": ["HSE06 single point with band energies (74 atoms, 12 k-points, bands at 3 k-points): 44 s on 16 vCPUs (AMD EPYC).", "r²SCAN+rVV10 single point with independent-particle optics (74 atoms, 36 k-points, 242 bands, k·p interpolation between the k-points): 51 s on 16 vCPUs (AMD EPYC).", "r²SCAN+rVV10 single point with independent-particle optics (74 atoms, 36 k-points, 1 k-point for the optics, 104 empty bands): 39 s on 16 vCPUs (AMD EPYC).", "Together these used 36 vCPU-minutes."]}}